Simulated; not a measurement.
{"formula": "Rb3Cu2MnBr8", "space_group": "P-3m1", "property": "Bader charges", "method": {"name": "r²SCAN+U+rVV10 (U = 1.7 eV on Mn), with Bader's analysis of the density", "program": "our DFT code", "known_error": "In our tests on over 100 crystals, our DFT code's and VASP's mean charges of an element differed by 0.01 e in the median, and by about 0.3 e at most, in perchlorates, where our DFT code's match a calculation with all the electrons."}, "notes": ["A Bader charge is not an oxidation state: in a salt it's usually smaller, and in an alloy it also counts how the atoms share the space.", "Our own script averages the atoms' charges, and gives any maximum of the density on a bond between two like atoms of a non-metal or metalloid to those atoms.", "Electrons between the atoms, as in an electride, count as an atom's unless the density has a maximum there.", "The remaining notes are on the crystal's structure and ground state.", "r²SCAN binds monovalent Cu in halides too weakly against divalent Cu and the metal, by 0.3 to 0.5 eV for each Cu atom in our tests against measurement. So it makes the real CuCl, CuBr and CuI unstable, and halides with less Cu too stable.", "r²SCAN+U+rVV10 can choose the wrong magnetic order, or give one to a crystal that really has none."], "caution": "The crystal's structure or ground state is in some doubt; see the notes after the results.", "structure": {"cell": {"a": 7.333, "c": 9.461}, "sites": [["Rb", "1a", 0, 0, 0], ["Rb", "2d", "1/3", "2/3", 0.3788], ["Cu", "2d", "1/3", "2/3", 0.7955], ["Mn", "1b", 0, 0, 0.5], ["Br", "2d", "1/3", "2/3", 0.0373], ["Br", "6i", 0.1636, 0.8364, 0.6729]], "relaxed_in": "r²SCAN+U+rVV10 (U = 1.7 eV on Mn)", "starting_structure": "a calculated one from the Alexandria database"}, "values": {"mean_charges_e": {"Rb": 0.87, "Cu": 0.68, "Mn": 1.35, "Br": -0.66}, "mean_basin_volumes_Å3": {"Rb": 29.6, "Cu": 15.0, "Mn": 11.8, "Br": 38.8}}, "ground_state": {"method": "r²SCAN+U+rVV10", "program": "our DFT code", "energy_above_hull_meV_per_atom": 52, "magnetic_order": "ferrimagnetic", "kind_of_order_is_decided_in_this_method": false}, "notes_on_the_results": {"notes": ["The remaining notes are on the crystal's structure and ground state.", "The magnetic order is undecided, since the lowest states are too close to rank with confidence.", "The Mn ions lie on a symmetry axis and, by a rough count from the net moment, may have their d level partly filled. Uniform strains that split it led to no clearly lower state, but no run started from a Jahn–Teller distortion that alternates from ion to ion. So r²SCAN+U+rVV10 could have missed a gap that needs such a distortion, or an order of the orbitals or charges.", "The ground state's Fermi level lies about 0.2 eV below a gap of about 2.5 eV, with 1 hole between them for every 14 atoms.", "The crystal comes out as a metal with its U, which suits insulators: a U favours moments, and an order of charges or orbitals that would open a gap can be missed."]}, "run_times": {"this_property": ["Our DFT code, r²SCAN+U+rVV10 single point with Bader charges (14 atoms, 288 k-points, spin-polarised): 26 s on 16 vCPUs (AMD EPYC)."]}}